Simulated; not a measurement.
{"reaction": "[Cr(OH)₂(H₂O)₄]⁺ + H⁺ + e⁻ ⇌ [Cr(OH)(H₂O)₄]⁺ + H₂O", "what": "Reduction of Cr(III) with only water's ligands, at a net charge of +1, to Cr(II), with a proton for each electron", "about": "An equilibrium in water at 25 °C and infinite dilution, of the sort that decides what wet etches, cleans and polishes dissolve and keep in solution. A complex here has one central atom, and is given in its lowest form found, with whatever number of bound waters that has. Ions and ligands are crossed to fill series, so many of these species would really precipitate, polymerise or react further, or form too slowly to be seen, and none of that is considered.", "series": ["Reduction of M(III) with only water's ligands, at a net charge of +1, to M(II), with a proton for each electron", "Reduction of Cr(III) with only water's ligands, at a net charge of q, to Cr(II), with a proton for each electron"], "method": {"solvent": "There are two models of the water, both inside a continuum. The fuller one gives each solute 12 explicit outer waters, beyond any that are bound to its centre. The other has no outer waters. The continuum has no hydrogen bonds, and hydrates small or highly charged ions too weakly, so without outer waters a reaction that neutralises charge is often too favourable by many powers of ten.", "structures": "The learned potential OrbMol-v2, with a cheap continuum and corrections from DFT, searched the number of bound waters, the donors, the protons' places, the shape and the conformation. The lowest forms were then relaxed in B3LYP-D4 by PySCF, in C-PCM water with SMD's radii, with def2-SVP on H to F, def2-TZVP on heavier atoms (less the main groups' f functions), and diffuse functions on N, chalcogens and halogens. They were ranked by their free energy in ωB97M-V, the main method, less 8 kJ/mol for each bound water, which is our estimate of its gain from outer waters. The lowest was given outer waters, as were any close second and any likely form with one or two more bound waters, which may last only among outer ones. The lowest of those was then taken, by that method and the potential's vibrations, or by DFT's own where those were in doubt. It's used in every method. The model with no outer waters uses the form from which that cluster was begun, which needn't be its own lowest. Except under its clusters, a species is described below as it is with no outer waters.", "outer_waters": "The learned potential searched about 250 arrangements of the outer waters on that form, and B3LYP-D4 relaxed the whole of the likeliest cluster in which the solute keeps its protons and ligands. Its vibrations are from one-sided differences of DFT's forces, less the potential's estimate of their anharmonic error. A solute X has the chemical potential of X(H₂O)₁₂, less that of (H₂O)₁₂ at a twelfth of the liquid's concentration. One minimum so stands for the liquid's many arrangements. Bound waters may come off as it relaxes, which leaves more than 12 outer ones, and those further ones are subtracted at water's own chemical potential. The solute's conformation isn't searched again among the waters, so it may keep an inner hydrogen bond that they would really open. A free ligand, or an ion with only water's ligands, usually has the mean of two or three independent searches. Any CCSD(T) value with outer waters is ωB97M-V's, plus what CCSD(T) changes in the reaction without them, in which each proton is for this counted as H₃O⁺ less H₂O. There is none if a species has another form among the waters.", "free_energies": "All methods share the terms for nuclear motion: a rigid rotor with B3LYP-D4's unscaled harmonic vibrations, from differences of its forces, with Grimme's free-rotor entropy for modes under about 100 cm⁻¹. Small imaginary wavenumbers, which waters' nearly free turns often give, count as real. The terms include the spin's multiplicity and the symmetry number, which for a complex and its clusters is that of its donors on the nearest ideal polyhedron, halved if it's chiral and its ligand isn't. A linear complex has the whole molecule's, if that is larger. Other forms, conformers and orbital degeneracy aren't counted. Solutes are at 1 mol/L, and water is the pure liquid.", "stand_ins": "So it searched again, with a closed-shell element standing in for the centre, for the outer waters of [Cr(OH)(H₂O)₄]⁺. DFT relaxed both results with the real element, and the second was taken if it was clearly lower or a new form.", "energies": "Final energies are single points by PySCF, in the def2-TZVPD basis with density fitting, in SMD's continuum of water at 25 °C, with SMD18's radii for Br and I and at least 2 Å for each metal. Elements past Kr have def2's scalar-relativistic core potentials, and there is no other relativity, no spin–orbit coupling and no counterpoise correction. The second continuum is C-PCM, with 1.2 times the van der Waals radii (1.32 Å for H, and at least 2.4 Å for metals) and no surface tensions. The values in a vacuum are on the same structures. There most ions with two or more negative charges don't bind their last electrons, which only the basis holds in. Open shells are unrestricted. Several fillings of the centre's open shell were tried where its levels lie close.", "water": "With outer waters, a water molecule's chemical potential is the step from (H₂O)₁₂ to (H₂O)₁₃, by the means of about 16 searches of each. Without them, it's that of one molecule in the continuum, at 55.34 mol/L.", "electrons": "The electron is at the standard hydrogen electrode, with H₂ gas at 1 bar calculated in the same method.", "properties": "Charges, spins and Wiberg's bond orders are of ωB97M-V's orbitals in SMD, in intrinsic atomic orbitals that are built on the free atoms' Hartree–Fock orbitals. The frontier levels are that calculation's too, where the lowest empty one is often a diffuse state, and the dipole is about the centre of mass.", "tests": "Of 464 species that were searched again with twice the starts, 13 came out over 14 kJ/mol lower with outer waters, which is 2.5 powers of ten in a constant, and 13 as much higher. The largest fall was 25 kJ/mol. Of 925 searches of outer waters on ions that had several, 1 ended over 25 kJ/mol above their middle one, or the lower of two. Such a stray is left out, but wouldn't be noticed in a complex with a ligand, which nearly always has only one. In 189 reactions with no outer waters, ωB97M-V/def2-QZVPPD was 2.9 kJ/mol from the main method on average (4.2% of their free energies' mean size). In 189 reactions with no outer waters, ωB97M-V by Psi4 was 0.9 kJ/mol from the main method on average (1.3% of their free energies' mean size).", "runs": "The runs below include those on rival forms, whose warnings needn't apply to the forms that are used."}, "results": [{"model": "with 12 outer waters", "equation": "[Cr(OH)₂(H₂O)₄]⁺ + H⁺ + e⁻ ⇌ [Cr(OH)(H₂O)₄]⁺ + H₂O", "known_error": "Against 76 potentials that were measured, or follow from measured constants, ωB97M-V's values with 12 outer waters were 0.20 V off on average (34% of their mean size), with a mean error of +0.12. The other methods' average misses were: PBE0-D3(BJ) 0.19, r²SCAN-D4 0.31, CCSD(T) 0.08 (on 12). Between like-charged cases that differ only in the ion or the ligand, the 104 changes were off by 35% of their measured mean size, and 96% of the 83 of 0.2 V or more had the right sign. Within one oxidation state, the 46 changes were off by 14% of their measured mean size, and 100% of the 35 of 0.2 V or more had the right sign. The check of ωB97M-V, whose marks were 0.3 V, 50% and 85%, was passed. For the 6 with this case's charges, the mean error was +0.16, with a standard deviation of 0.28. For the 4 with this ion, the mean error was −0.08. For the 47 with only water's ligands, the mean error was +0.14, with a standard deviation of 0.27.", "scatter": "Independent searches of one solute's outer waters scatter by about 6 kJ/mol, which here is a standard deviation of about 0.05 in the value.", "standard potential against the hydrogen electrode, in V": {"ωB97M-V": -0.35, "PBE0-D3(BJ)": -0.26, "r²SCAN-D4": -0.85}, "agreement": "The 3 methods agree in sign, and span 0.59, or 169% of ωB97M-V's value. They share the structures and the model of the water, whose errors aren't in that spread."}, {"model": "with no outer waters", "equation": "[Cr(OH)₂(H₂O)₄]⁺ + H⁺ + e⁻ ⇌ [Cr(OH)(H₂O)₄]⁺ + H₂O", "known_error": "Against 76 potentials that were measured, or follow from measured constants, ωB97M-V's values with no outer waters were 0.47 V off on average (83% of their mean size), with a mean error of +0.43. The other methods' average misses were: PBE0-D3(BJ) 0.36, r²SCAN-D4 0.27, LC-ωPBE-D3(BJ) 0.44, CCSD(T) 0.29 (on 12). Between like-charged cases that differ only in the ion or the ligand, the 104 changes were off by 29% of their measured mean size, and 99% of the 83 of 0.2 V or more had the right sign. Within one oxidation state, the 46 changes were off by 18% of their measured mean size, and 100% of the 35 of 0.2 V or more had the right sign. The check of ωB97M-V, whose marks were 0.3 V, 50% and 85%, was missed. For the 6 with this case's charges, the mean error was +0.26, with a standard deviation of 0.21. For the 4 with this ion, the mean error was +0.47. For the 47 with only water's ligands, the mean error was +0.43, with a standard deviation of 0.37.", "standard potential against the hydrogen electrode, in V": {"ωB97M-V": -0.1, "PBE0-D3(BJ)": -0.09, "r²SCAN-D4": -0.64, "LC-ωPBE-D3(BJ)": 0.03}, "agreement": "The 4 methods differ in sign, and span 0.67, or 670% of ωB97M-V's value. They share the structures and the model of the water, whose errors aren't in that spread.", "in_another_continuum": {"ωB97M-V in C-PCM": -0.09}}], "change_per_unit_of_pH_V": -0.059, "free_energy's_parts_kJ_per_mol, with H₂ as the reductant": {"ωB97M-V energy in a vacuum": 78.0, "ωB97M-V SMD solvation": -50.3, "B3LYP-D4 nuclear motion, with spin and symmetry": -17.9, "total with no outer waters": 9.9, "ωB97M-V change to the model with outer waters": 24.2, "total with 12 outer waters": 34.0}, "species": [{"species": "[Cr(OH)₂(H₂O)₄]⁺", "spin": "quartet", "spins_tried": ["quartet"], "ωB97M-V_⟨S²⟩": 3.769, "coordination_number": 6, "shape": "octahedral", "opposite_each_other": ["H₂O and H₂O", "H₂O and OH", "H₂O and OH"], "bonds_to_the_centre": [{"donor": "OH", "B3LYP-D4_lengths_Å": [1.877, 1.877], "ωB97M-V_bond_orders": [0.64, 0.64]}, {"donor": "H₂O", "B3LYP-D4_lengths_Å": [2.059, 2.06, 2.106, 2.11], "ωB97M-V_bond_orders": [0.3, 0.3, 0.24, 0.23]}], "ωB97M-V_charges_e": {"Cr": 1.53, "OH, on average": -0.58, "H₂O, on average": 0.16}, "ωB97M-V_spin_on_the_centre": 2.89, "most_positive_proton": {"on": "O", "ωB97M-V_charge_e": 0.44, "B3LYP-D4_bond_length_Å": 0.973}, "ωB97M-V_levels_eV": {"highest filled": -9.792, "lowest empty": 0.478}, "ωB97M-V_dipole_D": 4.57, "ωB97M-V_SMD_solvation_energy_kJ_per_mol": -345.9, "B3LYP-D4_zero_point_energy_kJ_per_mol": 328.7, "symmetry_number": 2, "searched": {"relaxations by the learned potential": 264, "constitutions ranked by DFT": 8, "forms that DFT began to relax": 6}, "B3LYP-D4_harmonic_wavenumbers_cm⁻¹": "40i 53 91 106 116 133 144 156 159 176 182 189 201 226 246 334 336 371 394 460 469 499 500 558 586 624 647 657 676 722 824 1574 1578 1581 1587 3729 3730 3739 3740 3794 3795 3802 3804 3812 3813", "B3LYP-D4_atoms_Å": "Cr 0.000 0.000 0.000; O -1.684 0.533 -0.636; O 1.894 -0.770 0.504; O -0.264 0.371 1.821; O -0.657 -1.948 0.132; O 0.582 -0.384 -1.992; O 0.864 1.849 -0.275; H -1.627 -2.026 0.139; H 0.575 2.327 -1.071; H -0.100 -0.182 -2.654; H -1.194 0.494 2.062; H -2.161 1.120 -0.030; H 2.650 -0.446 -0.015; H 0.714 2.456 0.470; H -0.343 -2.444 0.908; H 0.880 -1.288 -2.188; H 2.142 -0.653 1.436", "its_clusters_with_outer_waters": [{"hydrogen_bonds_given_to_the_outer_waters": 9, "hydrogen_bonds_taken_from_them": 5, "ωB97M-V_charge_on_them_e": 0.26, "B3LYP-D4_bonds_to_the_centre_Å": {"OH": [1.925, 1.941], "H₂O": [2.03, 2.035, 2.048, 2.088]}, "ωB97M-V_chemical_potential_less_that_with_no_outer_waters_kJ_per_mol": -39.9}, {"hydrogen_bonds_given_to_the_outer_waters": 10, "hydrogen_bonds_taken_from_them": 5, "ωB97M-V_charge_on_them_e": 0.25, "B3LYP-D4_bonds_to_the_centre_Å": {"OH": [1.93, 1.936], "H₂O": [2.012, 2.04, 2.041, 2.083]}, "ωB97M-V_chemical_potential_less_that_with_no_outer_waters_kJ_per_mol": -43.9}, {"hydrogen_bonds_given_to_the_outer_waters": 9, "hydrogen_bonds_taken_from_them": 5, "ωB97M-V_charge_on_them_e": 0.23, "B3LYP-D4_bonds_to_the_centre_Å": {"OH": [1.93, 1.947], "H₂O": [2.018, 2.031, 2.053, 2.075]}, "ωB97M-V_chemical_potential_less_that_with_no_outer_waters_kJ_per_mol": -44.0}], "the_first_cluster's_B3LYP-D4_atoms_Å": "Cr 0.000 0.000 0.000; O -1.847 0.387 -0.378; O 2.001 -0.558 0.209; O -0.101 0.405 1.895; O -0.513 -1.937 0.360; O 0.320 -0.354 -1.992; O 0.600 1.916 -0.303; H -1.361 -2.206 -0.078; H 0.331 2.324 -1.179; H -0.421 -0.088 -2.578; H -0.757 -0.138 2.357; H -2.252 1.095 0.165; H 2.600 -0.171 -0.492; H 0.291 2.522 0.411; H 0.185 -2.614 0.180; H 0.662 -1.249 -2.298; H 2.359 -0.283 1.094; O 3.851 -1.812 -3.395; H 3.833 -1.006 -2.824; H 3.983 -1.479 -4.296; O -1.918 0.904 -2.944; H -2.072 0.744 -1.962; H -2.727 0.650 -3.411; O 1.309 -2.666 -2.784; H 2.211 -2.406 -3.094; H 1.473 -3.099 -1.920; O -2.982 -1.989 -0.695; H -2.728 -1.025 -0.619; H -3.048 -2.160 -1.646; O 3.572 0.381 -1.736; H 4.387 0.806 -1.428; H 3.136 1.039 -2.345; O -0.063 2.871 -2.671; H -0.824 2.299 -2.927; H -0.358 3.810 -2.743; O 2.397 0.180 2.762; H 2.770 1.064 2.897; H 1.421 0.325 2.606; O -0.856 5.491 -2.865; H -0.892 5.939 -2.005; H -0.236 6.023 -3.390; O -3.038 2.539 1.079; H -2.191 2.876 1.450; H -3.321 3.217 0.446; O -0.472 2.990 1.963; H -0.045 3.473 2.686; H -0.343 2.011 2.144; O 2.387 2.008 -3.523; H 1.507 2.370 -3.256; H 2.915 2.780 -3.776; O 1.755 -3.301 -0.113; H 2.178 -3.953 0.466; H 2.146 -2.427 0.105"}, {"species": "[Cr(OH)(H₂O)₄]⁺", "spin": "quintet", "spins_tried": ["quintet"], "ωB97M-V_⟨S²⟩": 6.008, "coordination_number": 5, "shape": "square pyramidal", "opposite_each_other": ["H₂O and H₂O", "H₂O and OH"], "bonds_to_the_centre": [{"donor": "OH", "B3LYP-D4_lengths_Å": [1.938], "ωB97M-V_bond_orders": [0.5]}, {"donor": "H₂O", "B3LYP-D4_lengths_Å": [2.09, 2.096, 2.117, 2.43], "ωB97M-V_bond_orders": [0.25, 0.25, 0.22, 0.1]}], "ωB97M-V_charges_e": {"Cr": 1.24, "H₂O, on average": 0.11, "OH": -0.7}, "ωB97M-V_spin_on_the_centre": 3.89, "most_positive_proton": {"on": "O", "ωB97M-V_charge_e": 0.439, "B3LYP-D4_bond_length_Å": 0.971}, "ωB97M-V_levels_eV": {"highest filled": -8.147, "lowest empty": 0.322}, "ωB97M-V_dipole_D": 9.44, "ωB97M-V_SMD_solvation_energy_kJ_per_mol": -365.4, "B3LYP-D4_zero_point_energy_kJ_per_mol": 285.3, "symmetry_number": 1, "searched": {"relaxations by the learned potential": 396, "constitutions ranked by DFT": 12, "forms that DFT began to relax": 12}, "other_forms": [{"form": "[Cr(OH)(H₂O)₅]⁺", "spin": "quintet", "shape": "octahedral", "donors": {"OH": 1, "H₂O": 5}, "free_energy_above_it_with_no_outer_waters_kJ_per_mol": {"ωB97M-V": 6.0, "PBE0-D3(BJ)": 10.0, "r²SCAN-D4": 10.8, "LC-ωPBE-D3(BJ)": 11.1}}, {"form": "[Cr(OH)(H₂O)₃]⁺", "spin": "quintet", "shape": "square planar", "donors": {"OH": 1, "H₂O": 3}, "free_energy_above_it_with_no_outer_waters_kJ_per_mol": {"ωB97M-V": 6.8, "PBE0-D3(BJ)": 2.3, "r²SCAN-D4": 4.8, "LC-ωPBE-D3(BJ)": 1.9}}], "B3LYP-D4_harmonic_wavenumbers_cm⁻¹": "59i 16 58 78 83 99 122 145 146 155 159 187 196 287 309 345 347 355 365 393 410 514 576 581 600 701 1572 1576 1577 1588 3745 3746 3748 3758 3810 3816 3821 3824 3835", "B3LYP-D4_atoms_Å": "Cr 0.000 0.000 0.000; O -1.974 0.172 -0.663; O -0.103 -2.416 0.248; O 1.949 0.145 0.756; O 0.735 0.191 -1.784; O -0.680 0.012 2.005; H 2.676 -0.120 0.169; H -2.673 -0.270 -0.153; H -0.764 -2.833 -0.326; H 0.097 0.124 -2.508; H -1.110 -0.799 2.326; H -2.158 -0.020 -1.598; H 0.730 -2.861 0.023; H -1.251 0.744 2.293; H 2.144 -0.247 1.624", "forms_compared_with_outer_waters": {"about": "Each is from its own search, and as DFT left it. Their free energies are by ωB97M-V and the learned potential's vibrations, and are unsure by about 10 kJ/mol. ", "forms": [{"form": "[Cr(OH)(H₂O)₄]⁺", "spin": "quintet", "shape": "square pyramidal", "donors": {"H₂O": 4, "OH": 1}, "free_energy_kJ_per_mol": 0}, {"form": "[Cr(OH)(H₂O)₅]⁺", "spin": "quintet", "shape": "octahedral", "donors": {"OH": 1, "H₂O": 5}, "free_energy_kJ_per_mol": 3}]}, "its_clusters_with_outer_waters": [{"hydrogen_bonds_given_to_the_outer_waters": 8, "hydrogen_bonds_taken_from_them": 4, "ωB97M-V_charge_on_them_e": 0.28, "B3LYP-D4_bonds_to_the_centre_Å": {"OH": [1.994], "H₂O": [2.071, 2.074, 2.096, 2.49]}, "ωB97M-V_chemical_potential_less_that_with_no_outer_waters_kJ_per_mol": -26.7}, {"hydrogen_bonds_given_to_the_outer_waters": 8, "hydrogen_bonds_taken_from_them": 3, "ωB97M-V_charge_on_them_e": 0.29, "B3LYP-D4_bonds_to_the_centre_Å": {"OH": [2.003], "H₂O": [2.063, 2.069, 2.089, 2.431]}, "ωB97M-V_chemical_potential_less_that_with_no_outer_waters_kJ_per_mol": -28.3}], "the_first_cluster's_B3LYP-D4_atoms_Å": "Cr 0.000 0.000 0.000; O -1.886 0.386 -0.763; O -0.460 -2.430 0.286; O 1.916 -0.032 0.793; O 0.723 -0.256 -1.841; O -0.740 0.332 1.933; H 2.561 -0.704 0.457; H -2.668 0.201 -0.183; H -0.581 -2.680 -0.660; H 0.421 0.406 -2.480; H -1.384 -0.370 2.192; H -2.119 -0.001 -1.648; H 0.350 -2.908 0.586; H -1.175 1.219 2.099; H 1.939 -0.089 1.785; O 3.573 -1.974 -0.138; H 3.434 -1.865 -1.118; H 4.527 -1.917 0.019; O 2.823 -1.549 -2.669; H 2.032 -0.977 -2.385; H 3.389 -0.982 -3.214; O -4.495 2.090 2.201; H -4.410 1.243 1.698; H -5.009 2.676 1.626; O -2.321 -1.880 2.138; H -2.413 -2.520 2.859; H -1.696 -2.272 1.474; O 1.849 -3.619 1.147; H 2.557 -3.115 0.673; H 1.993 -4.553 0.934; O 1.565 -0.151 3.470; H 1.547 -1.124 3.642; H 0.653 0.063 3.183; O 1.589 -3.745 -3.784; H 1.948 -4.541 -3.364; H 2.130 -2.999 -3.427; O -0.560 -2.514 -2.470; H 0.068 -3.082 -2.969; H -0.045 -1.671 -2.300; O -4.010 -0.237 0.832; H -3.547 -0.930 1.366; H -4.734 -0.689 0.373; O -2.540 -0.775 -3.131; H -3.433 -1.149 -3.095; H -1.928 -1.547 -3.044; O 1.487 -2.889 3.771; H 1.675 -3.208 2.856; H 2.201 -3.249 4.318; O -1.849 2.706 2.309; H -2.831 2.563 2.306; H -1.645 3.080 3.179"}], "run_times": ["a search by a learned potential (OrbMol-v2, with a cheap continuum), with single points by B3LYP-D4 in C-PCM water in PySCF, 4 runs (3 to 18 atoms): 18 to 173 s each on 8 vCPUs (AMD EPYC).", "relaxation of the likeliest forms by B3LYP-D4 in C-PCM water, in PySCF, 3 runs (17 to 18 atoms): 392 to 815 s each on 8 vCPUs (AMD EPYC).", "a search by a learned potential (OrbMol-v2, with a cheap continuum), with single points and forces by B3LYP-D4 in C-PCM water in PySCF, 2 runs (17 to 18 atoms): 232 to 263 s each on 8 vCPUs (AMD EPYC).", "relaxation of the likeliest forms by B3LYP-D4 in C-PCM water, in PySCF (3 atoms): 17 s on 4 vCPUs (AMD EPYC).", "vibrations by B3LYP-D4 in C-PCM water, in PySCF, 3 runs (2 to 12 atoms): 5 to 273 s each on 4 vCPUs (AMD EPYC, Intel Xeon).", "def2-TZVPD single points in PySCF, in four functionals in SMD water, and in ωB97M-V also in C-PCM and a vacuum, 9 runs (2 to 18 atoms): 5 to 499 s each on 4 vCPUs (AMD EPYC).", "vibrations by B3LYP-D4 in C-PCM water, in PySCF, 3 runs (15 to 18 atoms): 256 to 320 s each on 16 vCPUs (Intel Xeon).", "a search of outer waters by a learned potential (OrbMol-v2, with a cheap continuum), 7 runs (51 to 54 atoms): 450 to 1,274 s each on 32 vCPUs (AMD EPYC, Intel Xeon).", "relaxation with outer waters by B3LYP-D4 in C-PCM water, in PySCF, 11 runs (51 to 54 atoms): 771 to 2,208 s each on 16 vCPUs (AMD EPYC, Intel Xeon).", "vibrations with outer waters by B3LYP-D4 in C-PCM water, in PySCF, 15 runs (51 to 53 atoms): 1,142 to 2,115 s each on 32 vCPUs (AMD EPYC, Intel Xeon).", "def2-TZVPD single points in PySCF, in three functionals in SMD water, 7 runs (51 to 54 atoms): 1,031 to 1,556 s each on 16 vCPUs (AMD EPYC).", "a search of outer waters by a learned potential (OrbMol-v2, with a cheap continuum), with a closed-shell stand-in for the centre, 4 runs (51 to 54 atoms): 1,025 to 2,321 s each on 32 vCPUs (AMD EPYC, Intel Xeon).", "relaxation by B3LYP-D4 in C-PCM water, in PySCF (2 atoms): 17 s on 4 vCPUs (AMD EPYC)."]}